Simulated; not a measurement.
{"formula": "Ce3Ru4Al12", "space_group": "P6_3/mmc", "property": "vacancy", "of": {"defect": "Ru vacancy", "site": ["Ru", "2a", 0, 0, 0], "charge": 0}, "method": {"name": "r²SCAN supercell, relaxed in a fixed cell", "program": "dft", "known_error": "In 25 pure metals the vacancy's energy was 0.3 eV from the measured one on average and up to 1.1 eV off; no alloy or metallic compound was checked, and of magnetic compounds only two oxides, whose O vacancies were 0.3 and 0.9 eV too high."}, "notes": ["It is in an antiferromagnetic supercell of 76 atoms that repeats every 8.9 Å.", "Without a U, a semilocal functional misjudges the 4f shell of Ce. So a vacancy that changes the number of 4f electrons may be 1 eV or more off, and in an oxide one that adds to them is probably too cheap.", "In the compound the chemical potential of Ru is at most its element's, and wherever it is lower, the vacancy costs less by as much.", "An element's sites are numbered in the order in which the structure lists them.", "The remaining notes are on the crystal's structure and ground state.", "r²SCAN leaves the 4f electron of trivalent Ce at the Fermi level, which can make an insulator a metal. A partly filled 4f shell has several states in r²SCAN, and a calculation can end in one that is up to 0.1 eV per atom above the lowest.", "r²SCAN can give a metal moments that are too large, or that the real one lacks, and can choose the wrong order."], "values": {"formation_energy_with_its_atom_put_in_its_element_eV": 2.7, "the_same_with_no_atom_moved_eV": 3.1, "element_as": "hcp Ru (space group P6_3/mmc)", "change_of_net_moment_muB": 0.0}, "structure": {"cell": {"a": 8.858, "c": 9.534}, "sites": [["Ce", "6h", 0.1935, 0.387, 0.25], ["Ru", "2a", 0, 0, 0], ["Ru", "6g", 0.5, 0, 0], ["Al", "2b", 0, 0, 0.25], ["Al", "4f", "1/3", "2/3", 0.0028], ["Al", "6h", 0.5618, 0.1236, 0.25], ["Al", "12k", 0.162, 0.324, 0.5777]], "relaxed_in": "r²SCAN", "starting_structure": "a measured one from the Crystallography Open Database"}, "ground_state": {"method": "r²SCAN", "program": "dft", "energy_above_hull_meV_per_atom": 0, "magnetic_order": "antiferromagnetic"}, "notes_on_the_results": {"notes": ["Of the sites that DFT relaxed, the cheapest is Ru1.", "Relaxing moves the nearest atoms: 8 Al by between 0.30 Å inwards and 0.03 Å outwards.", "A learned potential (PET-OMat) gave DFT its first guesses, and found no other low minimum by pushing the atoms around this vacancy. Also relaxed: Ru2, 0.51 eV higher (its largest move is Al's 0.13 Å). That comparison is only on the relaxation's coarser k-points."]}, "run_times": {"this_property": ["The learned potential PET-OMat, relaxations of a supercell with a vacancy (75 atoms, 2 defect positions): 38 s on 16 vCPUs (Intel Xeon).", "r²SCAN relaxation in a fixed cell, 3 runs (18 k-points, spin-polarised): from 1.9 min (76 atoms, 4 steps) to 5.6 min (75 atoms, 5 steps) on 16 vCPUs (Intel Xeon), summing to 10 min.", "r²SCAN single point, 5 runs (spin-polarised): from 43 s (38 atoms, 36 k-points) to 13 min (75 atoms, 147 k-points) on 16 vCPUs (Intel Xeon), summing to 28 min.", "Together these used 10 vCPU-hours.", "Its runs, timed or not, include those on the perfect crystal, but not any shared ones behind its element's energy."]}}